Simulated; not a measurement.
{"formula": "SrWON2", "space_group": "P1", "property": "point defect", "of": {"defect": "N on O's site", "site": ["O", "1a", 0.773, 0.7159, 0.2675]}, "method": {"name": "r²SCAN supercell at one k-point, searched from several starting structures in PBEsol, relaxed in VASP, given its energies by single points in our DFT code, corrected for its size, and set against HSE06's band edges", "program": "VASP 6.6.1 for the supercells' structures, with our DFT code for their energies, our DFT code for the band edges and the permittivity, and pydefect 0.10.1 for the correction", "known_error": "This sort of defect wasn't checked systematically, but donors' levels deeper than 0.1 eV were 0.4 eV from measured ones on average, and anion vacancies' 0.6 eV; formation energies were 0.5 eV off for Schottky and Frenkel pairs, nearly all in halides, and a like calculation of neutral oxygen vacancies was 0.8 eV off. All those tests but the oxygen vacancies' had VASP's energies for the supercells, and not our DFT code's. The cells weren't relaxed again in our DFT code, which would usually change the energies only slightly."}, "caution": "Some of these results are doubtful; see the notes after them.", "values": {"host_band_gap_eV": 1.41, "stable_charges": null, "transition_levels": [{"charges": "+2/+1", "above_valence_band_eV": null, "below_conduction_band_eV": null}, {"charges": "+1/-1", "above_valence_band_eV": null, "below_conduction_band_eV": null}], "formation_energy_with_fermi_level_at_valence_band_top_eV": {"+3": null, "+2": null, "+1": null, "-1": 1.47}, "formation_energy_with_fermi_level_in_mid_gap_eV": 0.77, "growth_for_these_energies": {"chemical_potentials_from_elements_at_0_K_eV": {"N": -0.53, "O": -3.92}, "in_equilibrium_with": ["solid W₂N₃ from the Materials Project", "solid Sr₃W₂N₆ (structure by analogy)", "solid Sr₂W₂O₃N₃ from our own calculations"]}, "unpaired_electrons": {"+2": null, "+1": 0, "-1": 0}}, "structure": {"cell": {"a": 5.613, "b": 5.664, "c": 9.802, "alpha": 74.53, "beta": 73.71, "gamma": 60.72}, "sites": [["Sr", "1a", 0, 0, 0], ["Sr", "1a", 0.2345, 0.2729, 0.2445], ["Sr", "1a", 0.4874, 0.5349, 0.4836], ["Sr", "1a", 0.7432, 0.7678, 0.7451], ["W", "1a", 0.1028, 0.1576, 0.6115], ["W", "1a", 0.386, 0.3946, 0.8575], ["W", "1a", 0.6352, 0.6164, 0.1075], ["W", "1a", 0.8409, 0.9211, 0.3731], ["O", "1a", 0.2469, 0.7507, 0.2658], ["O", "1a", 0.2693, 0.1867, 0.7797], ["O", "1a", 0.4949, 0.0039, 0.036], ["O", "1a", 0.773, 0.7159, 0.2675], ["N", "1a", 0.0091, 0.5044, 0.5214], ["N", "1a", 0.2609, 0.7146, 0.7431], ["N", "1a", 0.4762, 0.5272, 0.0013], ["N", "1a", 0.5114, 1.0057, 0.5053], ["N", "1a", 0.7396, 0.2472, 0.2466], ["N", "1a", 0.7596, 0.2258, 0.7665], ["N", "1a", 0.9836, 0.507, 1.0007], ["N", "1a", 0.9972, 0.029, 0.4967]], "relaxed_in": "r²SCAN", "starting_structure": "a calculated one from the Open Quantum Materials Database"}, "ground_state": {"method": "r²SCAN", "program": "our DFT code", "energy_above_hull_meV_per_atom": 0, "magnetic_order": "none"}, "notes_on_the_results": {"notes": ["Charges from +3 to −1 were calculated, in a supercell of 60 atoms whose images lie 9.7 Å apart. There, at one mean-value k-point, away from Γ, VASP relaxed 17 defect structures with PBEsol, and then, with r²SCAN, the best at each charge that the defect held. A relaxation stops, often at its first step in the second functional, once it is predicted to gain under 4 meV more in the first or 8 meV in the second, and that gain is counted. One that runs out of steps may have up to 50 meV left. The size correction (after Kumagai and Oba) uses a static permittivity of 26 to 74 by axis. Of three sites it is on the one that is lowest at a charge of −1, by 0.12 and 0.14 eV in PBEsol. Its other charges were started only there, and on another site its levels may differ. Of the four sites that O has, only three were calculated.", "Aligned by the mean electrostatic potential, HSE06's valence-band top lies 0.45 eV below r²SCAN's, and its conduction-band bottom 0.13 eV above r²SCAN's, whose gap is 0.82 eV with the supercell's settings. These values leave out spin–orbit coupling, which narrows the ground state's gap by 0.02 eV. Unless it is said below, a deep level stays put while those edges move, so its depth changes by that edge's shift.", "The formation energies and levels are from single points in our DFT code with r²SCAN, at the same k-point, on the structures that VASP relaxed: the perfect cell's and the defect's at charges of +3, +2, +1, 0 and −1. The elements' energies are our DFT code's too, as the chemical potentials are. The structures, the spins and the orbitals that decide which states count are VASP's. So are r²SCAN's own gap and band edges above.", "At a charge of −1, it has 2 W at 1.86 to 2.14 Å and 2 Sr at 2.65 to 2.70 Å, where O had 2 W at 1.97 to 2.23 Å and 2 Sr at 2.58 Å. At a charge of +2, with one unpaired electron and 51% of the atoms' spin on one N, it has 1 O at 1.38 Å, 2 W at 2.15 to 2.27 Å and 1 Sr at 2.77 Å, where O had 2 W at 1.97 to 2.23 Å and 2 Sr at 2.58 Å (of which 1 Sr is now 2.95 Å away), and one O atom has moved 1.5 Å towards the defect's site.", "By these energies the crystal can't form from N₂ and O₂ at 1000 K and 1 bar (−1.03 eV for N and −1.10 eV for O), so the growth that needs the least of those gases is taken, whether or not it is the best.", "The closed shell at a charge of +1 came out unstable beside a stable open one, from whose structure it wasn't started. So a lower form or spin of it may have been missed, and its energy and levels aren't settled.", "These numbers aren't settled, and are only for information. With the Fermi level at the valence-band top, the formation energy came out at 1.70 eV at a charge of +1.", "Its structure at a charge of +1 isn't described here, and may differ by bonds that are broken or made. Only the nearest neighbours are listed, so longer bonds may be left out.", "With two or more holes, this defect may have a lower structure than the search found, since the atoms around it can then bond or move in more ways than were tried. So the values that this is likeliest to change aren't given, and the others are for the structures that were found.", "The remaining notes are on the crystal's structure and ground state.", "At its size, the gap in r²SCAN is typically 20 to 40% too narrow, by our tests, and can be under half the real one."]}, "run_times": {"this_property": ["Our DFT code, r²SCAN single point (20 atoms, 32 k-points): 16 s on 4 vCPUs (AMD EPYC).", "Our DFT code, HSE06 single point with band energies (20 atoms, 75 k-points, bands at 1 k-point): 3.2 min on 32 vCPUs (AMD EPYC).", "Our DFT code, r²SCAN single point with band energies (20 atoms, 75 k-points, bands at 4 k-points): 12 s on 16 vCPUs (AMD EPYC).", "Our DFT code, r²SCAN DFPT Γ-point phonons, permittivity and Born charges with their ground state (20 atoms, 108 k-points, further k-points of its own for the field's response): 4.7 min on 16 vCPUs (AMD EPYC).", "pydefect, finite-size charge corrections, 25 runs: 2 to 3 s each on 4 vCPUs (Intel Xeon), summing to 54 s.", "Our DFT code, r²SCAN single point, 6 runs (60 atoms, 1 k-point): from 12 s to 38 s (both of those: charged cell) on 4 vCPUs (Intel Xeon), summing to 2.4 min.", "Its runs, timed or not, include those on the perfect crystal, and any on an element, but not those behind its hull of competing phases."]}}